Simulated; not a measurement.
{"formula": "Cs2RbGe2Cl7", "space_group": "C2/m", "property": "relaxed structure and formation energy", "method": {"name": "r²SCAN+rVV10", "program": "dft"}, "notes": ["A learned potential took the relaxation's first steps, and DFT finished it. No distortion of lower symmetry was looked for, except any that an order of spins or orbitals brings, so the crystal may be unstable against one.", "The hull is built from a list of measured and predicted phases of these elements, in the same method. Most of those were relaxed by a learned potential and then loosely by DFT, which in a few left the potential's cell as it was.", "A label such as Cl1 counts that element's sites, in the structure's order.", "The formation energy is relative to bcc Cs, bcc Rb, diamond Ge and Cl₂ molecules.", "Our list of phases has no other structure of this formula, so none was compared.", "The gap of a halide in r²SCAN+rVV10 is typically 25 to 35% too narrow, by our tests."], "structure": {"cell": {"a": 7.438, "b": 7.515, "c": 14.026, "beta": 103.8}, "sites": [["Cs", "4i", 0.1828, 0, 0.3612], ["Rb", "2a", 0, 0, 0], ["Ge", "4i", 0.3924, 0, 0.8061], ["Cl", "2b", 0, 0.5, 0], ["Cl", "4i", 0.2954, 0, 0.612], ["Cl", "8j", 0.1761, 0.2302, 0.8167]], "relaxed_in": "r²SCAN+rVV10", "before_relaxation": {"source": "a calculated one from the Alexandria database", "space_group": "C2/m", "cell": {"a": 7.691, "b": 7.656, "c": 14.39, "beta": 104.69}, "sites": [["Cs", "4i", 0.1832, 0, 0.3629], ["Rb", "2a", 0, 0, 0], ["Ge", "4i", 0.3872, 0, 0.8059], ["Cl", "2b", 0, 0.5, 0], ["Cl", "4i", 0.2978, 0, 0.6146], ["Cl", "8j", 0.1744, 0.2316, 0.8131]]}}, "values": {"formation_energy_eV_per_atom": -1.687, "energy_above_hull_meV_per_atom": 26, "cohesive_energy_eV_per_atom": 3.33, "band_gap_eV": 2.1, "gap_is_direct": false, "least_direct_gap_eV": 2.13, "density_g_per_cm3": 3.25, "volume_Å3_per_atom": 31.73, "magnetic_order": "none", "dimensions_of_bonding": 3, "is_polar": false, "nearest_neighbours_Å": {"Ge–Cl": 2.39, "Cs–Cl": 3.42, "Rb–Cl": 3.6}, "neighbours": {"Cs": "9 Cl at 3.42 to 3.81 Å", "Rb": "12 Cl at 3.60 to 3.76 Å [RbCl₁₂ cuboctahedron]", "Ge": "6 Cl (2 at 2.39, 2 at 2.65 and 2 at 2.90 Å)", "Cl1": "2 Ge at 2.65 Å (180° apart) and 4 Rb (2 at 3.72 and 2 at 3.76 Å)", "Cl2": "1 Ge at 2.65 Å and 5 Cs at 3.42 to 3.81 Å", "Cl3": "2 Ge at 2.39 and 2.90 Å (173° apart), 2 Cs at 3.56 and 3.63 Å and 2 Rb at 3.60 and 3.68 Å"}, "lowest_mixture_of_other_formulas": [{"formula": "CsGeCl3", "space_group": "R3m", "share_of_atoms": 0.833, "formation_energy_eV_per_atom": -1.599, "structure_is_from": "the Materials Project"}, {"formula": "RbCl", "space_group": "Pm-3m", "share_of_atoms": 0.167, "formation_energy_eV_per_atom": -2.282, "structure_is_from": "the Materials Project"}], "energy_above_that_mixture_meV_per_atom": 26}, "notes_on_the_results": {"notes": ["Through its 6 Cl, Ge shares corners with 5 Ge (Ge–Cl–Ge 173 to 180°). That count leaves out Cs and Rb.", "The RbCl in the mixture lies 5 meV per atom below its usual form, which is in space group Fm-3m (COD 9009736).", "No moments survive from a start with parallel spins.", "The band gap is indirect, from the zone-boundary point k = (0, 1, 0) to the zone-boundary point k = (1, 0, −0.5). At their nearest, the two edges' k-points lie 0.23 Å⁻¹ apart. The least direct gap lies at the zone-boundary point k = (1, 0, −0.5). Here k is in the reciprocal axes of the conventional cell."], "on_the_method": {"known_error": "On compounds with a large volume per atom in our tests, it missed measured formation enthalpies by 0.06 eV per atom and volumes by 1.7% on average. Its competing phases and elements may have used any of our builds. Put on one zero, their energies agreed within 0.13 meV per atom in nine of ten, but about one magnetic run in fifty ended in another state."}}, "run_times": {"relaxation_and_ground_state": ["The learned potential PET-MAD, first guess at the structure, which DFT may not use (12 atoms): 16 s on 4 vCPUs (AMD EPYC).", "r²SCAN+rVV10 single point (12 atoms, 24 k-points, spin-polarised): 37 s on 4 vCPUs (Intel Xeon).", "r²SCAN+rVV10 single point (12 atoms, 120 k-points): 13 s on 16 vCPUs (Intel Xeon).", "r²SCAN+rVV10 relaxation (12 atoms, 24 k-points, 9 steps): 14 s on 16 vCPUs (Intel Xeon).", "r²SCAN+rVV10 single point with band energies (12 atoms, 24 k-points, bands at 78 k-points): 11 s on 16 vCPUs (Intel Xeon).", "r²SCAN+rVV10 single point with band energies, 2 runs (12 atoms, 24 k-points): 17 s (bands at 15 k-points) and 21 s (bands at 23 k-points) on 4 vCPUs.", "Together these used 16 vCPU-minutes."]}}